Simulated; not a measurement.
{"formula": "AgFe(CO3)2", "space_group": "R-3", "property": "relaxed structure and formation energy", "method": {"name": "r²SCAN+U (U = 2.5 eV on Fe)", "program": "dft", "known_error": "On oxides and halides with a U in our tests, it missed measured formation enthalpies by 0.03 eV per atom and volumes by 1% on average. Its competing phases and elements may have used any of our builds. Put on one zero, their energies agreed within 0.13 meV per atom in nine of ten, but about one magnetic run in fifty ended in another state."}, "notes": ["A learned potential took the relaxation's first steps, and DFT finished it. No distortion of lower symmetry was looked for, except any that an order of spins or orbitals brings, so the crystal may be unstable against one.", "The hull is built from a list of measured and predicted phases of these elements, in the same method. Most of those were relaxed by a learned potential and then loosely by DFT, which in a few left the potential's cell as it was.", "The energies of the metals with a U, and of O₂, F₂ and Cl₂, each have a shift that is fitted to measured formation enthalpies.", "Our list of phases has no other structure of this formula, so none was compared.", "A non-collinear magnetic order, of which none was calculated, may be lower.", "Its gap is called direct or indirect in the zone of the magnetic cell, which is twice as large as the crystal's primitive cell and folds its bands.", "In our tests on oxides, the gap in r²SCAN with a U missed measured ones by 0.5 eV on average, and was about as often too wide as too narrow.", "r²SCAN+U can choose the wrong magnetic order, or give one to a crystal that really has none."], "structure": {"cell": {"a": 4.797, "c": 16.345}, "sites": [["Ag", "3a", 0, 0, 0], ["Fe", "3b", 0, 0, 0.5], ["C", "6c", 0, 0, 0.2366], ["O", "18f", 0.0418, 0.2861, 0.2378]], "relaxed_in": "r²SCAN+U (U = 2.5 eV on Fe)", "before_relaxation": {"source": "a calculated one from the Alexandria database", "space_group": "R-3", "cell": {"a": 4.851, "c": 16.746}, "sites": [["Ag", "3a", 0, 0, 0], ["Fe", "3b", 0, 0, 0.5], ["C", "6c", 0, 0, 0.2355], ["O", "18f", 0.0427, 0.2861, 0.2368]]}}, "values": {"formation_energy_eV_per_atom": -1.388, "energy_above_hull_meV_per_atom": 0, "band_gap_eV": 1.54, "gap_is_direct": false, "least_direct_gap_eV": 1.58, "density_g_per_cm3": 4.34, "volume_Å3_per_atom": 10.86, "magnetic_order": "antiferromagnetic", "kind_of_order_is_decided_in_this_method": true, "net_moment_μB_per_formula_unit": 0.0, "dimensions_of_bonding": 3, "is_polar": false, "nearest_neighbours_Å": {"C–O": 1.28, "Fe–O": 2.02, "Ag–O": 2.48}, "neighbours": {"Ag": "6 O at 2.48 Å [AgO₆ octahedron, angles 84 to 96°]", "Fe": "6 O at 2.02 Å [FeO₆ octahedron]", "C": "3 O at 1.28 Å", "O": "1 C at 1.28 Å, 1 Fe at 2.02 Å (C–O–Fe 129°) and 1 Ag at 2.48 Å"}, "shortest_distances_of_other_pairs_Å": {"Ag–Fe": 3.88}, "lowest_mixture_of_other_formulas": [{"formula": "CO2", "space_group": "Pa-3", "share_of_atoms": 0.45, "formation_energy_eV_per_atom": -1.463, "structure_is_from": "the Materials Project"}, {"formula": "Ag2CO3", "space_group": "P2_1/m", "share_of_atoms": 0.3, "formation_energy_eV_per_atom": -0.924, "structure_is_from": "the Materials Project"}, {"formula": "Fe2O3", "space_group": "R-3c", "share_of_atoms": 0.25, "formation_energy_eV_per_atom": -1.703, "structure_is_from": "the Materials Project"}], "energy_above_that_mixture_meV_per_atom": -26}, "notes_on_the_results": {"notes": ["Through its 6 O, Ag shares corners with 6 Fe and 6 C. Through its 6 O, Fe shares corners with 6 Ag and 6 C. Through its 3 O, C shares corners with 3 Ag and 3 Fe.", "The formation energy is relative to fcc Ag, Fe's fitted energy, graphite and O₂'s fitted energy.", "The relaxed crystal is itself among the listed phases, one from Alexandria.", "Occupations of the d shells' natural orbitals, out of 1 for each spin, with U = 2.5 eV on Fe: Fe, majority 1.00 × 3, 0.99 × 2 and minority 0.24 × 2, 0.09, 0.08 × 2."]}, "run_times": {"relaxation_and_ground_state": ["The learned potential PET-OMat, first guess at the structure, which DFT may not use (10 atoms): 12 s on 4 vCPUs (AMD EPYC).", "r²SCAN+U single point, 7 runs: from 4 s (10 atoms, 98 k-points, spin-polarised, light settings) to 11 s (20 atoms, 49 k-points, spin-polarised, light settings) on 4 vCPUs, summing to 52 s.", "r²SCAN+U single point, 4 runs (spin-polarised): from 6 s (10 atoms, 432 k-points) to 16 s (20 atoms, 216 k-points) on 16 vCPUs (AMD EPYC), summing to 38 s.", "r²SCAN+U relaxation (10 atoms, 98 k-points, spin-polarised, 7 steps): 11 s on 16 vCPUs (AMD EPYC).", "r²SCAN+U single point with band energies, 2 runs (20 atoms, 216 k-points, spin-polarised): 23 s (bands at 90 k-points) and 32 s (bands at 188 k-points) on 16 vCPUs (AMD EPYC).", "Together these used 32 vCPU-minutes."]}}